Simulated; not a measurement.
{"material": "amorphous SiO₂/largely crystalline HfO₂ with an oxide layer of 75% V and 25% Ca", "family": "dipole layers between amorphous silica and largely crystalline hafnia", "design": {"dopant": "Ca", "codopant": "V", "share": 75}, "added_cations_1e14_per_cm2": {"Ca": 1.81, "V": 5.44}, "method": "Learned potentials made this structure. NEP89 quenched the two films, and PET-MAD relaxed them, and then, with every mass set to 25 u, melted the middle of the stack at 5000 K, held it at 3200 K for 4.5 ps, cooled it to 1400 K in 9 ps and then to 100 K, and relaxed it. r²SCAN at 500 eV (PAW, Γ point, dipole correction) then relaxed it for up to 12 steps, towards 0.12 eV/Å. Atoms tagged 0 stayed where the potentials put them, and those tagged 2 moved as one body. The undoped stacks' and crystalline oxides' values were calculated beforehand in the DFT code, with the same PAW files. A threshold shift is the vacuum step of a blank, which is the same stack with a layer of HfO₂, less this stack's.", "check_against_measurements": "This method missed its check: for six elements, differences between mean shifts were 0.32 V off, where 0.25 was allowed and predicting no change gives 0.44. That supports a large change's direction, and not its size. The other quantities are unchecked. No measured shift was compared for Ca. No measured shift was compared for V.", "limits": "There is no silicon channel, gate metal or fixed charge, and the layer was put at the interface by hand. The potentials have no explicit long-range electrostatics. PET-MAD's energies favour large dipoles more than r²SCAN's do, so it probably exaggerates differences between layers. The slab's free faces can set its gap. The melt's height is fixed by an assumed volume for each oxide, which the added thickness mostly repeats.", "note": "This is one small glass. Its step scatters from glass to glass by 0.6 to 1.2 V, depending on the layer, so only the mean of many is a prediction. A state's shares are as the DFT code divides it among the atoms, and another division would give other shares.", "zero_of_the_shifts": "The blank only adds HfO₂ to HfO₂, which should shift nothing, yet its vacuum step lies 0.26 ± 0.05 V from that of the stack with no layer, for an unknown cause. So the zero of these shifts is unsure by about that much, and those from the blank were mostly more negative than the measured ones.", "threshold_shift_of_all_cells_V": {"mean": -0.392, "standard_error": 0.072, "cells": 125, "mean_from_the_stack_with_no_layer": -0.116}, "r2SCAN": {"vacuum_step_hafnia_less_silica_eV": -0.606, "slab_gap_eV": 1.734, "highest_filled_state_shares": {"O": 0.94, "Si": 0.0, "Hf": 0.06, "V": 0.01, "Ca": 0.0}, "lowest_empty_state_shares": {"O": 0.28, "Si": 0.02, "Hf": 0.0, "V": 0.69, "Ca": 0.0}, "threshold_shift_V": -0.776, "largest_force_left_eV_per_angstrom": 0.116, "dopants": {"Ca": {"effective_coordination_number": 5.91, "oxygen_bond_angstrom": 2.376, "share_of_its_oxygens_on_Si": 0.0, "share_of_its_oxygens_on_Hf": 0.77}, "V": {"effective_coordination_number": 3.78, "oxygen_bond_angstrom": 1.724, "share_of_its_oxygens_on_Si": 0.17, "share_of_its_oxygens_on_Hf": 0.57}}, "Si_O_Si_bridges": 44, "oxygens_on_one_Si": 8, "O_O_bonds": 0}, "structure_from_the_learned_potentials": {"cell_angstrom": [10.5, 10.5, 30.0], "elements": "O O O O O O O O Si O Si O O O Si O Si O O Si O Si O O Si Si Si O O O Si O O O Si O Si O O O Si O O O O O O O O Si Si Si Si O Si O O O O Si O O Si O Si O Si O O O Si Si Hf O O Hf Hf O O O O Hf O O O O O Hf O Hf O O O O Hf O O Hf O Hf O Hf O O O O O O Hf O O O O Hf Hf Hf O Hf O O Hf O O O Hf O Hf O O O Hf Hf O O Hf O Hf O O O Hf O Hf O V O O V O O O O O O Ca Ca O V O O O V O V O V O O O", "tags": "0010101011011011001010000001111001010101011010001010001011110011101010112121222212122121111211212112121222112222121121221121221221221121111212111111111111111111111111111", "positions_angstrom": [[5.346, 7.885, 5.699], [6.791, 5.822, 6.1], [6.697, 10.22, 10.629], [0.037, 2.566, 6.915], [5.998, 6.21, 12.254], [3.437, 4.273, 8.334], [8.127, 1.694, 12.555], [1.665, 0.792, 5.947], [3.639, 9.199, 11.332], [7.025, 2.159, 10.268], [1.586, 2.216, 6.709], [7.263, 5.047, 10.107], [1.668, 7.186, 9.492], [2.336, 8.826, 7.445], [7.615, 0.734, 9.74], [1.662, 3.261, 10.14], [7.77, 0.373, 6.548], [4.191, 5.452, 6.075], [6.587, 3.81, 12.322], [1.474, 7.513, 7.922], [5.344, 1.617, 12.312], [8.383, 5.905, 6.369], [7.542, 0.557, 8.143], [5.347, 9.317, 7.895], [9.937, 8.491, 6.159], [5.214, 8.133, 9.01], [2.143, 9.734, 6.084], [0.372, 6.712, 11.691], [3.078, 4.209, 19.011], [3.929, 8.591, 9.858], [9.432, 0.909, 11.952], [5.153, 6.782, 8.095], [8.458, 3.424, 8.234], [2.778, 2.604, 12.362], [2.932, 2.97, 9.149], [3.302, 0.256, 11.373], [5.375, 6.476, 6.498], [7.309, 9.841, 14.591], [8.534, 5.994, 7.994], [3.738, 7.255, 14.199], [9.028, 3.075, 6.736], [9.6, 10.147, 12.982], [9.833, 4.869, 10.057], [8.937, 9.77, 6.249], [4.304, 0.518, 17.631], [9.098, 7.178, 5.622], [3.725, 9.862, 5.643], [1.899, 6.135, 7.142], [9.108, 0.532, 10.388], [8.52, 4.809, 9.105], [6.469, 8.796, 11.368], [2.922, 4.879, 6.903], [5.168, 9.394, 6.267], [10.449, 7.977, 7.614], [9.955, 7.311, 16.225], [0.84, 8.941, 5.38], [6.402, 7.834, 10.064], [0.335, 1.683, 11.94], [2.313, 8.429, 11.807], [1.318, 2.941, 11.694], [6.382, 10.398, 5.834], [2.355, 1.893, 8.095], [1.843, 7.036, 11.096], [4.115, 2.394, 10.092], [6.77, 2.284, 11.881], [8.192, 1.866, 6.04], [3.914, 1.73, 11.571], [2.261, 3.598, 6.111], [2.94, 5.926, 11.572], [8.988, 4.465, 5.885], [10.078, 5.315, 11.608], [7.139, 5.206, 11.721], [3.891, 2.485, 24.195], [9.215, 7.953, 14.882], [2.602, 4.238, 24.565], [2.736, 5.752, 20.474], [1.225, 4.237, 23.095], [0.103, 9.487, 22.798], [7.883, 5.98, 22.604], [7.877, 9.482, 22.604], [6.52, 5.962, 16.062], [3.888, 9.485, 24.196], [1.778, 7.778, 20.909], [5.356, 5.986, 22.797], [5.042, 7.735, 24.616], [4.393, 6.408, 19.488], [2.629, 9.485, 22.612], [5.158, 4.439, 19.255], [0.358, 0.744, 17.531], [5.608, 7.81, 18.662], [4.015, 0.748, 20.84], [7.847, 7.734, 24.556], [9.277, 7.634, 20.504], [1.383, 4.097, 20.884], [1.224, 7.738, 23.097], [9.819, 10.006, 19.77], [2.596, 0.735, 24.566], [8.002, 9.38, 20.477], [10.04, 2.245, 19.68], [3.893, 5.985, 24.193], [7.658, 8.365, 12.369], [6.476, 4.237, 23.09], [2.15, 1.676, 18.906], [10.288, 7.738, 24.62], [5.044, 4.236, 24.617], [2.599, 7.738, 24.568], [1.031, 6.112, 19.124], [1.393, 0.674, 20.983], [9.136, 9.485, 24.188], [2.633, 5.989, 22.611], [0.106, 2.487, 22.799], [5.352, 9.487, 22.8], [4.063, 4.332, 21.168], [9.138, 2.486, 24.188], [2.4, 0.776, 17.051], [0.306, 8.116, 19.266], [5.039, 0.736, 24.619], [2.785, 9.656, 20.56], [7.846, 0.738, 24.553], [10.286, 0.736, 24.617], [7.9, 6.085, 20.478], [4.503, 9.124, 19.702], [7.849, 4.238, 24.566], [6.703, 7.758, 20.917], [6.469, 0.737, 23.087], [7.88, 2.494, 22.604], [4.239, 5.806, 13.061], [0.108, 5.988, 22.804], [10.29, 4.235, 24.619], [9.26, 4.75, 19.806], [1.223, 0.737, 23.095], [9.138, 5.984, 24.19], [0.388, 3.839, 17.795], [6.923, 0.6, 20.852], [6.472, 7.737, 23.087], [6.877, 9.423, 18.784], [2.946, 7.677, 15.921], [6.983, 4.041, 18.252], [8.631, 5.497, 12.31], [2.631, 2.483, 22.613], [5.44, 0.504, 19.312], [5.353, 2.487, 22.799], [3.116, 2.594, 20.527], [6.647, 4.514, 20.849], [0.429, 0.93, 19.235], [1.012, 7.242, 15.879], [7.72, 3.611, 15.997], [0.372, 4.434, 19.25], [5.885, 1.716, 15.526], [9.2, 5.896, 16.562], [0.529, 4.206, 12.322], [9.792, 8.157, 17.577], [2.617, 2.529, 16.046], [6.936, 1.482, 17.981], [7.839, 2.678, 20.079], [5.261, 10.058, 15.804], [4.698, 8.017, 16.93], [6.495, 2.61, 16.764], [2.964, 5.462, 16.402], [1.783, 9.443, 18.796], [4.103, 4.274, 14.331], [3.575, 3.985, 15.967], [4.933, 3.696, 17.052], [8.461, 9.06, 13.784], [7.132, 6.433, 18.602], [7.615, 5.2, 16.926], [5.072, 2.502, 19.608], [5.032, 8.909, 12.152], [2.813, 9.69, 15.806]]}, "structure_after_r2SCAN": {"cell_angstrom": [10.5, 10.5, 30.0], "elements": "O O O O O O O O Si O Si O O O Si O Si O O Si O Si O O Si Si Si O O O Si O O O Si O Si O O O Si O O O O O O O O Si Si Si Si O Si O O O O Si O O Si O Si O Si O O O Si Si Hf O O Hf Hf O O O O Hf O O O O O Hf O Hf O O O O Hf O O Hf O Hf O Hf O O O O O O Hf O O O O Hf Hf Hf O Hf O O Hf O O O Hf O Hf O O O Hf Hf O O Hf O Hf O O O Hf O Hf O V O O V O O O O O O Ca Ca O V O O O V O V O V O O O", "tags": "0010101011011011001010000001111001010101011010001010001011110011101010112121222212122121111211212112121222112222121121221121221221221121111212111111111111111111111111111", "positions_angstrom": [[5.346, 7.885, 5.699], [6.791, 5.822, 6.1], [6.704, 10.245, 10.611], [0.037, 2.566, 6.915], [6.041, 6.261, 12.195], [3.437, 4.273, 8.334], [8.147, 1.712, 12.525], [1.665, 0.792, 5.947], [3.65, 9.215, 11.326], [7.022, 2.182, 10.258], [1.586, 2.216, 6.709], [7.267, 5.05, 10.099], [1.664, 7.208, 9.485], [2.336, 8.826, 7.445], [7.617, 0.761, 9.731], [1.676, 3.293, 10.133], [7.77, 0.373, 6.548], [4.191, 5.452, 6.075], [6.601, 3.833, 12.314], [1.474, 7.513, 7.922], [5.358, 1.633, 12.302], [8.383, 5.905, 6.369], [7.542, 0.557, 8.143], [5.347, 9.317, 7.895], [9.937, 8.491, 6.159], [5.214, 8.133, 9.01], [2.143, 9.734, 6.084], [0.363, 6.746, 11.664], [3.225, 4.445, 18.815], [3.933, 8.591, 9.858], [9.457, 0.951, 11.906], [5.153, 6.782, 8.095], [8.458, 3.424, 8.234], [2.79, 2.618, 12.354], [2.932, 2.97, 9.149], [3.317, 0.272, 11.369], [5.375, 6.476, 6.498], [7.436, 9.919, 14.519], [8.534, 5.994, 7.994], [3.843, 7.379, 14.079], [9.028, 3.075, 6.736], [9.678, 10.167, 12.886], [9.836, 4.861, 10.056], [8.937, 9.77, 6.249], [4.436, 0.721, 17.439], [9.098, 7.178, 5.622], [3.725, 9.862, 5.643], [1.899, 6.135, 7.142], [9.12, 0.574, 10.35], [8.52, 4.809, 9.105], [6.489, 8.817, 11.338], [2.922, 4.879, 6.903], [5.168, 9.394, 6.267], [10.449, 7.977, 7.614], [10.128, 7.439, 16.082], [0.84, 8.941, 5.38], [6.426, 7.86, 10.033], [0.339, 1.747, 11.898], [2.31, 8.461, 11.79], [1.341, 2.988, 11.689], [6.382, 10.398, 5.834], [2.355, 1.893, 8.095], [1.84, 7.067, 11.086], [4.119, 2.396, 10.083], [6.781, 2.309, 11.873], [8.192, 1.866, 6.04], [3.925, 1.747, 11.566], [2.261, 3.598, 6.111], [2.942, 5.959, 11.535], [8.988, 4.465, 5.885], [10.095, 5.334, 11.6], [7.164, 5.222, 11.712], [4.028, 2.746, 23.982], [9.345, 7.999, 14.729], [2.738, 4.499, 24.352], [2.882, 6.009, 20.268], [1.362, 4.498, 22.882], [0.24, 9.749, 22.586], [8.02, 6.242, 22.392], [8.014, 9.743, 22.391], [6.702, 6.136, 15.858], [4.024, 9.746, 23.983], [1.913, 8.046, 20.687], [5.493, 6.247, 22.584], [5.178, 7.996, 24.403], [4.53, 6.647, 19.291], [2.766, 9.747, 22.4], [5.298, 4.674, 19.06], [0.459, 0.992, 17.351], [5.771, 8.045, 18.509], [4.152, 0.999, 20.642], [7.984, 7.995, 24.344], [9.417, 7.883, 20.284], [1.512, 4.356, 20.667], [1.361, 7.999, 22.884], [9.976, 10.25, 19.573], [2.733, 0.997, 24.354], [8.154, 9.637, 20.277], [10.185, 2.524, 19.485], [4.03, 6.246, 23.98], [7.7, 8.396, 12.312], [6.613, 4.498, 22.877], [2.287, 1.896, 18.712], [10.425, 7.999, 24.407], [5.18, 4.497, 24.405], [2.736, 7.999, 24.356], [1.18, 6.362, 18.914], [1.52, 0.918, 20.769], [9.273, 9.746, 23.975], [2.77, 6.25, 22.399], [0.242, 2.749, 22.586], [5.489, 9.749, 22.587], [4.198, 4.589, 20.972], [9.274, 2.748, 23.976], [2.509, 0.884, 16.901], [0.453, 8.369, 19.069], [5.176, 0.998, 24.407], [2.931, 9.92, 20.35], [7.983, 0.999, 24.34], [10.423, 0.998, 24.404], [8.052, 6.336, 20.28], [4.65, 9.369, 19.516], [7.986, 4.5, 24.353], [6.845, 8.008, 20.69], [6.606, 0.998, 22.875], [8.016, 2.756, 22.392], [4.281, 5.886, 12.991], [0.245, 6.25, 22.591], [10.427, 4.496, 24.406], [9.391, 5.003, 19.561], [1.359, 0.998, 22.882], [9.274, 6.246, 23.978], [0.56, 4.078, 17.592], [7.074, 0.853, 20.647], [6.608, 7.998, 22.874], [7.038, 9.66, 18.587], [3.097, 7.825, 15.803], [7.108, 4.229, 18.045], [8.65, 5.497, 12.304], [2.768, 2.744, 22.4], [5.585, 0.745, 19.116], [5.49, 2.749, 22.586], [3.263, 2.847, 20.328], [6.795, 4.763, 20.643], [0.557, 1.198, 19.047], [1.168, 7.368, 15.7], [7.915, 3.78, 15.828], [0.516, 4.685, 19.044], [6.058, 1.896, 15.336], [9.385, 6.04, 16.458], [0.57, 4.256, 12.325], [9.959, 8.372, 17.374], [2.721, 2.66, 15.906], [7.102, 1.689, 17.81], [7.99, 2.92, 19.913], [5.352, 10.255, 15.6], [4.853, 8.218, 16.777], [6.673, 2.792, 16.575], [3.122, 5.625, 16.265], [1.957, 9.685, 18.544], [4.19, 4.332, 14.198], [3.674, 4.11, 15.848], [5.072, 3.84, 16.858], [8.542, 9.098, 13.692], [7.26, 6.624, 18.399], [7.773, 5.376, 16.755], [5.211, 2.741, 19.416], [5.057, 8.938, 12.125], [2.95, 9.841, 15.61]]}, "run_times": ["melt and quench of 2 cells with the learned potential PET-MAD, 64 runs (169 atoms): 3,159 to 12,857 s each on 4 vCPUs (AMD EPYC, Intel Xeon).", "r²SCAN relaxation, 128 runs (169 atoms): 112 to 1,063 s each on 16 vCPUs (AMD EPYC, Intel Xeon).", "HSE06 single point, 4 runs (169 atoms): 953 to 1,256 s each on 16 vCPUs (AMD EPYC, Intel Xeon)."]}